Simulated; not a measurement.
{"series": "A free film of tetragonal (P4₂/nmc) Hf0.5Zr0.5O2 with (101) faces, 5 layers of cations thick, at its crystal's own lattice, with n × (O replaced by NH) on each face of the cell", "what_changes": "the number n", "about": "These values are gathered from the members' own records, and the series may have further members that aren't given here. A pair of members is compared in the methods that have both. The methods disagree on it if two put it in opposite orders, each by more than any stated margin, and it's otherwise too close to tell if one is within that margin. Signs are counted likewise. A percentage is null where the mean size is within the margin. Agreement between methods doesn't show that they're right.", "quantities": [{"quantity": "the mean surface energy of its two faces, against free NH3 and H2O at 0 K, in J/m²", "methods_and_checks": ["Single points, in VASP unless another code is named, on r²SCAN+rVV10 structures that the learned potential PET-MAD searched, at 0 K with static nuclei. One-shot HSE06 is HSE06's energy and levels on r²SCAN+rVV10's orbitals, without self-consistency. It hasn't been checked against measurements. A search with twice the effort, from another seed, found a lower form, by over 0.02 J/m², in 3 of 34 films with an ending or moved ions that keep their phase. The largest gain was 0.09 J/m², or 8% of their mean surface energy. The records give the forms so found, but a film with no such start may have missed as much."], "members": [{"member": "n = 2", "note": "A film that we count as having left this phase is 0.03 J/m² lower in r²SCAN+rVV10. The bare film that its change counts from is only metastable, 0.03 J/m² over one that has left the phase, in r²SCAN+rVV10.", "r²SCAN+rVV10": 2.212, "r²SCAN": 2.002, "PBEsol": 1.878, "LDA": 2.108, "one-shot HSE06": 1.846}, {"member": "n = 4", "note": "The bare film that its change counts from is only metastable, 0.03 J/m² over one that has left the phase, in r²SCAN+rVV10.", "r²SCAN+rVV10": 3.023, "r²SCAN": 2.807, "PBEsol": 2.554, "LDA": 2.837, "one-shot HSE06": 2.559}], "agreement": {"margin": 0.02, "all methods": {"on_each_member's_sign": {"agree": 2, "disagree": 0}, "on_each_pair's_order": {"agree": 1, "disagree": 0}}, "r²SCAN against r²SCAN+rVV10": {"on_each_member's_sign": {"agree": 2, "disagree": 0}, "on_each_pair's_order": {"agree": 1, "disagree": 0}, "mean_difference": -0.213, "mean_absolute_difference_as_percent_of_the_mean_size": 8.1, "mean_absolute_difference_in_changes_between_members_as_percent_of_their_mean_size": 0.7}, "PBEsol against r²SCAN+rVV10": {"on_each_member's_sign": {"agree": 2, "disagree": 0}, "on_each_pair's_order": {"agree": 1, "disagree": 0}, "mean_difference": -0.402, "mean_absolute_difference_as_percent_of_the_mean_size": 15.3, "mean_absolute_difference_in_changes_between_members_as_percent_of_their_mean_size": 16.6}, "LDA against r²SCAN+rVV10": {"on_each_member's_sign": {"agree": 2, "disagree": 0}, "on_each_pair's_order": {"agree": 1, "disagree": 0}, "mean_difference": -0.145, "mean_absolute_difference_as_percent_of_the_mean_size": 5.5, "mean_absolute_difference_in_changes_between_members_as_percent_of_their_mean_size": 10.1}, "one-shot HSE06 against r²SCAN+rVV10": {"on_each_member's_sign": {"agree": 2, "disagree": 0}, "on_each_pair's_order": {"agree": 1, "disagree": 0}, "mean_difference": -0.415, "mean_absolute_difference_as_percent_of_the_mean_size": 15.9, "mean_absolute_difference_in_changes_between_members_as_percent_of_their_mean_size": 12.1}}}, {"quantity": "the film's energy over the compound's usual crystal, against free NH3 and H2O at 0 K, in meV per cation", "methods_and_checks": ["Single points, in VASP unless another code is named, on r²SCAN+rVV10 structures that the learned potential PET-MAD searched, at 0 K with static nuclei. One-shot HSE06 is HSE06's energy and levels on r²SCAN+rVV10's orbitals, without self-consistency. It hasn't been checked against measurements. A search with twice the effort, from another seed, found a lower form, by over 0.02 J/m², in 3 of 34 films with an ending or moved ions that keep their phase. The largest gain was 0.09 J/m², or 8% of their mean surface energy. The records give the forms so found, but a film with no such start may have missed as much."], "members": [{"member": "n = 2", "note": "A film that we count as having left this phase is 0.03 J/m² lower in r²SCAN+rVV10. The bare film that its change counts from is only metastable, 0.03 J/m² over one that has left the phase, in r²SCAN+rVV10.", "r²SCAN+rVV10": 717.2, "r²SCAN": 677.5, "PBEsol": 635.2, "LDA": 677.8, "one-shot HSE06": 645.3}, {"member": "n = 4", "note": "The bare film that its change counts from is only metastable, 0.03 J/m² over one that has left the phase, in r²SCAN+rVV10.", "r²SCAN+rVV10": 945.6, "r²SCAN": 904.1, "PBEsol": 825.2, "LDA": 882.8, "one-shot HSE06": 846.0}], "agreement": {"margin": 3.0, "all methods": {"on_each_member's_sign": {"agree": 2, "disagree": 0}, "on_each_pair's_order": {"agree": 1, "disagree": 0}}, "r²SCAN against r²SCAN+rVV10": {"on_each_member's_sign": {"agree": 2, "disagree": 0}, "on_each_pair's_order": {"agree": 1, "disagree": 0}, "mean_difference": -40.6, "mean_absolute_difference_as_percent_of_the_mean_size": 4.9, "mean_absolute_difference_in_changes_between_members_as_percent_of_their_mean_size": 0.8}, "PBEsol against r²SCAN+rVV10": {"on_each_member's_sign": {"agree": 2, "disagree": 0}, "on_each_pair's_order": {"agree": 1, "disagree": 0}, "mean_difference": -101.0, "mean_absolute_difference_as_percent_of_the_mean_size": 12.2, "mean_absolute_difference_in_changes_between_members_as_percent_of_their_mean_size": 16.8}, "LDA against r²SCAN+rVV10": {"on_each_member's_sign": {"agree": 2, "disagree": 0}, "on_each_pair's_order": {"agree": 1, "disagree": 0}, "mean_difference": -51.1, "mean_absolute_difference_as_percent_of_the_mean_size": 6.1, "mean_absolute_difference_in_changes_between_members_as_percent_of_their_mean_size": 10.2}, "one-shot HSE06 against r²SCAN+rVV10": {"on_each_member's_sign": {"agree": 2, "disagree": 0}, "on_each_pair's_order": {"agree": 1, "disagree": 0}, "mean_difference": -85.8, "mean_absolute_difference_as_percent_of_the_mean_size": 10.3, "mean_absolute_difference_in_changes_between_members_as_percent_of_their_mean_size": 12.1}}}, {"quantity": "the film's gap, in eV", "methods_and_checks": ["Single points, in VASP unless another code is named, on r²SCAN+rVV10 structures that the learned potential PET-MAD searched, at 0 K with static nuclei. One-shot HSE06 is HSE06's energy and levels on r²SCAN+rVV10's orbitals, without self-consistency. The crystals' ionisation energies in HSE06, one-shot or self-consistent, against 9 from photoemission on oxides and GaN: 7% off on average (our mark is 10%), and 3 are too large in size; the changes between them are 71% off (mark 50%), and 24 of 27 go the right way. This missed our marks. A search with twice the effort, from another seed, found a lower form, by over 0.02 J/m², in 3 of 34 films with an ending or moved ions that keep their phase. The largest gain was 0.09 J/m², or 8% of their mean surface energy. The records give the forms so found, but a film with no such start may have missed as much. With hydrogen on the faces, the levels depend on which of several nearly tied arrangements is lowest. In 33 of our first 94 watered films with several forms, those within 0.1 eV of each other differed by over 0.5 eV in the vacuum's step, and by up to 1.9 eV, or 30% of an ionisation energy. One-shot gaps are wider than self-consistent ones by 10% in TiO2, 32% in CeO2, and within 5% of them in our other compounds that had both."], "members": [{"member": "n = 2", "note": "A film that we count as having left this phase is 0.03 J/m² lower in r²SCAN+rVV10. The bare film that its change counts from is only metastable, 0.03 J/m² over one that has left the phase, in r²SCAN+rVV10.", "r²SCAN+rVV10": 3.66, "one-shot HSE06": 4.75}, {"member": "n = 4", "note": "The bare film that its change counts from is only metastable, 0.03 J/m² over one that has left the phase, in r²SCAN+rVV10.", "r²SCAN+rVV10": 4.12, "one-shot HSE06": 5.16}], "agreement": {"margin": 0.05, "one-shot HSE06 against r²SCAN+rVV10": {"on_each_member's_sign": {"agree": 2, "disagree": 0}, "on_each_pair's_order": {"agree": 1, "disagree": 0}, "mean_difference": 1.06, "mean_absolute_difference_as_percent_of_the_mean_size": 27.4, "mean_absolute_difference_in_changes_between_members_as_percent_of_their_mean_size": 10.9}}}, {"quantity": "the crystal's ionisation energy through the film's faces, as their mean, in eV", "methods_and_checks": ["Single points, in VASP unless another code is named, on r²SCAN+rVV10 structures that the learned potential PET-MAD searched, at 0 K with static nuclei. One-shot HSE06 is HSE06's energy and levels on r²SCAN+rVV10's orbitals, without self-consistency. The crystals' ionisation energies in HSE06, one-shot or self-consistent, against 9 from photoemission on oxides and GaN: 7% off on average (our mark is 10%), and 3 are too large in size; the changes between them are 71% off (mark 50%), and 24 of 27 go the right way. This missed our marks. A search with twice the effort, from another seed, found a lower form, by over 0.02 J/m², in 3 of 34 films with an ending or moved ions that keep their phase. The largest gain was 0.09 J/m², or 8% of their mean surface energy. The records give the forms so found, but a film with no such start may have missed as much. With hydrogen on the faces, the levels depend on which of several nearly tied arrangements is lowest. In 33 of our first 94 watered films with several forms, those within 0.1 eV of each other differed by over 0.5 eV in the vacuum's step, and by up to 1.9 eV, or 30% of an ionisation energy. One-shot gaps are wider than self-consistent ones by 10% in TiO2, 32% in CeO2, and within 5% of them in our other compounds that had both."], "members": [{"member": "n = 2", "note": "A film that we count as having left this phase is 0.03 J/m² lower in r²SCAN+rVV10. The bare film that its change counts from is only metastable, 0.03 J/m² over one that has left the phase, in r²SCAN+rVV10.", "r²SCAN+rVV10": 6.69, "one-shot HSE06": 7.39}, {"member": "n = 4", "note": "The bare film that its change counts from is only metastable, 0.03 J/m² over one that has left the phase, in r²SCAN+rVV10.", "r²SCAN+rVV10": 5.93, "one-shot HSE06": 6.63}], "agreement": {"margin": 0.05, "one-shot HSE06 against r²SCAN+rVV10": {"on_each_member's_sign": {"agree": 2, "disagree": 0}, "on_each_pair's_order": {"agree": 1, "disagree": 0}, "mean_difference": 0.7, "mean_absolute_difference_as_percent_of_the_mean_size": 11.1, "mean_absolute_difference_in_changes_between_members_as_percent_of_their_mean_size": 0.0}}}, {"quantity": "the energy of the change from the bare film, against free NH3 and H2O at 0 K, in eV for each (O replaced by NH)", "methods_and_checks": ["Single points, in VASP unless another code is named, on r²SCAN+rVV10 structures that the learned potential PET-MAD searched, at 0 K with static nuclei. One-shot HSE06 is HSE06's energy and levels on r²SCAN+rVV10's orbitals, without self-consistency. It hasn't been checked against measurements. A search with twice the effort, from another seed, found a lower form, by over 0.02 J/m², in 3 of 34 films with an ending or moved ions that keep their phase. The largest gain was 0.09 J/m², or 8% of their mean surface energy. The records give the forms so found, but a film with no such start may have missed as much."], "members": [{"member": "n = 2", "note": "A film that we count as having left this phase is 0.03 J/m² lower in r²SCAN+rVV10. The bare film that its change counts from is only metastable, 0.03 J/m² over one that has left the phase, in r²SCAN+rVV10.", "r²SCAN+rVV10": 0.991, "r²SCAN": 1.022, "PBEsol": 0.931, "LDA": 0.934, "one-shot HSE06": 0.937}, {"member": "n = 4", "note": "The bare film that its change counts from is only metastable, 0.03 J/m² over one that has left the phase, in r²SCAN+rVV10.", "r²SCAN+rVV10": 1.066, "r²SCAN": 1.077, "PBEsol": 0.94, "LDA": 0.98, "one-shot HSE06": 0.97}], "agreement": {"margin": 0.03, "all methods": {"on_each_member's_sign": {"agree": 2, "disagree": 0}, "on_each_pair's_order": {"agree": 0, "disagree": 0, "too_close_to_tell": 1}}, "r²SCAN against r²SCAN+rVV10": {"on_each_member's_sign": {"agree": 2, "disagree": 0}, "on_each_pair's_order": {"agree": 1, "disagree": 0}, "mean_difference": 0.021, "mean_absolute_difference_as_percent_of_the_mean_size": 2.0, "mean_absolute_difference_in_changes_between_members_as_percent_of_their_mean_size": 26.7}, "PBEsol against r²SCAN+rVV10": {"on_each_member's_sign": {"agree": 2, "disagree": 0}, "on_each_pair's_order": {"agree": 0, "disagree": 0, "too_close_to_tell": 1}, "mean_difference": -0.093, "mean_absolute_difference_as_percent_of_the_mean_size": 9.0, "mean_absolute_difference_in_changes_between_members_as_percent_of_their_mean_size": 88.0}, "LDA against r²SCAN+rVV10": {"on_each_member's_sign": {"agree": 2, "disagree": 0}, "on_each_pair's_order": {"agree": 1, "disagree": 0}, "mean_difference": -0.0715, "mean_absolute_difference_as_percent_of_the_mean_size": 7.0, "mean_absolute_difference_in_changes_between_members_as_percent_of_their_mean_size": 38.7}, "one-shot HSE06 against r²SCAN+rVV10": {"on_each_member's_sign": {"agree": 2, "disagree": 0}, "on_each_pair's_order": {"agree": 1, "disagree": 0}, "mean_difference": -0.075, "mean_absolute_difference_as_percent_of_the_mean_size": 7.3, "mean_absolute_difference_in_changes_between_members_as_percent_of_their_mean_size": 56.0}}}, {"quantity": "the mean surface stress, in N/m", "methods_and_checks": ["Single points, in VASP unless another code is named, on r²SCAN+rVV10 structures that the learned potential PET-MAD searched, at 0 K with static nuclei. One-shot HSE06 is HSE06's energy and levels on r²SCAN+rVV10's orbitals, without self-consistency. It hasn't been checked against measurements. A search with twice the effort, from another seed, found a lower form, by over 0.02 J/m², in 3 of 34 films with an ending or moved ions that keep their phase. The largest gain was 0.09 J/m², or 8% of their mean surface energy. The records give the forms so found, but a film with no such start may have missed as much."], "members": [{"member": "n = 2", "note": "A film that we count as having left this phase is 0.03 J/m² lower in r²SCAN+rVV10. The bare film that its change counts from is only metastable, 0.03 J/m² over one that has left the phase, in r²SCAN+rVV10.", "r²SCAN+rVV10": 5.2}, {"member": "n = 4", "note": "The bare film that its change counts from is only metastable, 0.03 J/m² over one that has left the phase, in r²SCAN+rVV10.", "r²SCAN+rVV10": 1.98}]}]}